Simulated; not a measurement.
{"material": "amorphous Hf₀.₆Nb₀.₄O₂.₂ on monolayer MoS₂", "family": "amorphous insulators on monolayer channels", "design": {"channel": "MoS2", "host": "Hf", "guest": "Nb", "share": 0.4, "nitrogen": 0}, "what": "one cell of amorphous Hf₀.₆Nb₀.₄O₂.₂", "formula": "Hf18Nb12O66", "method": "Quenched from the melt with the learned potential PET-MAD, which also gave the vibrations, and relaxed with its cell in r²SCAN (our DFT code). The gap with vibrations is from one snapshot, so its difference from the gap at rest is noisy. A gap is at Γ. It passes over one filled level for every 20 anions, and up to as many empty ones that are spread over fewer than ten atoms. The optical permittivity is from r²SCAN in VASP.", "check_against_measurements": {"summary": "This method failed its check, against 20 barriers for holes by photoemission on MoS₂ and WS₂ of one or more layers. A change of insulator was 1.31 eV off (root mean square), where 0.5 was allowed and predicting no change gives 1.28. The values were 1.0 eV off, and the worst, one each of TiO₂ and ZnO, 2.5 eV. Three changes of channel on silica were 0.95 eV off, against 0.57. Six conduction edges by internal photoemission were from 0.4 eV too low to 1.4 eV too high. These figures are from before hydrogen was tethered to the anions in the melt. The channel's gap, which the barrier for electrons subtracts, is unchecked, as are the density, the permittivity and the bonds.", "properties": {}}, "caveats": ["By our own rule, a cell is partly crystallised if its cations' strongest Bragg peak is over half a perfect crystal's. Glassy ones have 0.15 to 0.4 of it, and some lie between.", "The hybrid's gaps of these glasses can miss those of real films by about 2 eV either way. Silica's is 9.9 eV against a measured 8.9 (Afanas'ev and Stesmans, 2000)."], "quench_ps": 13.8, "partly_crystallised": false, "density_g_cm3": 6.32, "optical_permittivity_zz": 3.964, "gap_ev": {"r2scan": 3.597, "hse06": 4.674, "dielectric_dependent_pbe0": 5.465, "dielectric_dependent_pbe0_with_vibrations": 5.525}, "cations": {"Hf": {"anions_around": 6.111, "median_bond_angstrom": 2.099}, "Nb": {"anions_around": 5.417, "median_bond_angstrom": 1.941}}, "largest_force_left_ev_angstrom": 0.099, "structure_from_learned_potential": {"lattice_angstrom": [[11.39, 0.0, 0.0], [0.0, 11.39, 0.0], [0.0, 0.0, 11.39]], "sites_fractional": [["Nb", 0.2296, 0.9883, 0.0195], ["Hf", 0.4396, 0.2742, 0.8694], ["O", 0.184, 0.1146, 0.6493], ["Hf", 0.5849, 0.151, 0.1447], ["O", 0.8595, 0.2345, 0.3217], ["O", 0.81, 0.4876, 0.7362], ["O", 0.1044, 0.3131, 0.9227], ["Hf", 0.5673, 0.5674, 0.8289], ["O", 0.223, 0.001, 0.1835], ["O", 0.8752, 0.906, 0.2093], ["O", 0.8662, 0.7615, 0.6387], ["O", 0.5003, 0.5531, 0.3517], ["Hf", 0.2371, 0.9469, 0.6592], ["O", 0.3234, 0.791, 0.7313], ["O", 0.4298, 0.091, 0.2487], ["O", 0.4571, 0.6565, 0.9308], ["O", 0.2826, 0.1425, 0.4261], ["O", 0.1726, 0.7447, 0.9456], ["O", 0.9398, 0.0268, 0.5768], ["O", 0.1413, 0.6847, 0.5741], ["Hf", 0.6816, 0.2231, 0.4158], ["O", 0.4337, 0.8825, 0.3712], ["Nb", 0.3225, 0.7432, 0.8902], ["O", 0.4922, 0.1559, 0.7557], ["Nb", 0.7454, 0.9132, 0.3043], ["O", 0.6823, 0.0465, 0.0477], ["Nb", 0.4014, 0.2312, 0.3355], ["O", 0.796, 0.8764, 0.4543], ["O", 0.1878, 0.9043, 0.4955], ["O", 0.3156, 0.392, 0.951], ["Hf", 0.5094, 0.7265, 0.3695], ["Nb", 0.862, 0.5422, 0.8852], ["Nb", 0.0203, 0.1983, 0.3314], ["Nb", 0.8492, 0.1331, 0.6642], ["O", 0.0192, 0.7079, 0.1637], ["O", 0.9328, 0.6866, 0.9047], ["O", 0.0685, 0.8598, 0.7051], ["Nb", 0.0461, 0.555, 0.204], ["O", 0.0626, 0.2682, 0.1892], ["O", 0.5456, 0.399, 0.8288], ["O", 0.615, 0.7055, 0.5005], ["Hf", 0.5425, 0.0681, 0.6221], ["Hf", 0.813, 0.0693, 0.9372], ["Nb", 0.8705, 0.313, 0.1232], ["O", 0.5202, 0.1625, 0.473], ["O", 0.3392, 0.6822, 0.4638], ["O", 0.9681, 0.509, 0.528], ["Hf", 0.1288, 0.1691, 0.8169], ["O", 0.0462, 0.037, 0.3241], ["O", 0.1418, 0.4858, 0.0957], ["O", 0.4823, 0.208, 0.0226], ["O", 0.7153, 0.2844, 0.1245], ["O", 0.0181, 0.7889, 0.3889], ["Nb", 0.9491, 0.4273, 0.6525], ["Nb", 0.7038, 0.7817, 0.6182], ["O", 0.6409, 0.9223, 0.657], ["O", 0.7174, 0.1168, 0.5532], ["O", 0.2854, 0.2766, 0.7611], ["O", 0.1746, 0.9893, 0.847], ["O", 0.4717, 0.5555, 0.6459], ["O", 0.238, 0.1513, 0.987], ["Hf", 0.0521, 0.8812, 0.22], ["O", 0.5599, 0.2767, 0.2873], ["Hf", 0.978, 0.8589, 0.5491], ["Hf", 0.2122, 0.3215, 0.0721], ["O", 0.3768, 0.3477, 0.4771], ["O", 0.0715, 0.9228, 0.0411], ["O", 0.6545, 0.3762, 0.4926], ["O", 0.0243, 0.5043, 0.7924], ["O", 0.3574, 0.8918, 0.9787], ["O", 0.89, 0.4183, 0.9948], ["O", 0.7361, 0.1153, 0.786], ["O", 0.9085, 0.1741, 0.0461], ["O", 0.6809, 0.0667, 0.2978], ["O", 0.2154, 0.816, 0.2869], ["Hf", 0.2277, 0.2758, 0.5715], ["Hf", 0.2961, 0.9749, 0.3521], ["Hf", 0.51, 0.4645, 0.4959], ["O", 0.7079, 0.5694, 0.933], ["O", 0.6505, 0.6932, 0.7392], ["O", 0.8688, 0.282, 0.6042], ["O", 0.6376, 0.7968, 0.2664], ["O", 0.395, 0.9815, 0.6034], ["O", 0.9578, 0.1322, 0.8039], ["O", 0.2736, 0.5883, 0.8105], ["Hf", 0.1894, 0.4294, 0.8108], ["Hf", 0.0231, 0.8344, 0.8757], ["O", 0.093, 0.277, 0.4529], ["Hf", 0.301, 0.6192, 0.6366], ["O", 0.9156, 0.4596, 0.2217], ["Nb", 0.1752, 0.7101, 0.4166], ["O", 0.1419, 0.5663, 0.3401], ["O", 0.3083, 0.3056, 0.2224], ["O", 0.0847, 0.3134, 0.6899], ["O", 0.2364, 0.4578, 0.6271], ["O", 0.8766, 0.9189, 0.8978]]}, "structure_after_r2scan": {"lattice_angstrom": [[11.757, 0.029, 0.109], [0.029, 11.165, -0.162], [0.109, -0.162, 10.779]], "sites_fractional": [["Nb", 0.232, 0.9838, 0.0309], ["Hf", 0.421, 0.2677, 0.8745], ["O", 0.1909, 0.113, 0.6436], ["Hf", 0.5819, 0.15, 0.1497], ["O", 0.8429, 0.2755, 0.3267], ["O", 0.8198, 0.4287, 0.7221], ["O", 0.0937, 0.3092, 0.9321], ["Hf", 0.5573, 0.56, 0.8123], ["O", 0.2286, 0.0079, 0.2084], ["O", 0.8913, 0.9384, 0.2366], ["O", 0.8466, 0.728, 0.5898], ["O", 0.5107, 0.5653, 0.2938], ["Hf", 0.304, 0.9789, 0.6633], ["O", 0.3404, 0.8033, 0.7369], ["O", 0.4438, 0.0867, 0.2597], ["O", 0.4601, 0.6567, 0.9313], ["O", 0.3019, 0.1451, 0.4429], ["O", 0.1937, 0.7958, 0.9869], ["O", 0.914, 0.9726, 0.5958], ["O", 0.1337, 0.6908, 0.5792], ["Hf", 0.6733, 0.2561, 0.4199], ["O", 0.4522, 0.839, 0.3092], ["Nb", 0.3354, 0.7567, 0.9048], ["O", 0.4386, 0.1115, 0.7456], ["Nb", 0.738, 0.9327, 0.2479], ["O", 0.6964, 0.0277, 0.0767], ["Nb", 0.4004, 0.2415, 0.3448], ["O", 0.7031, 0.8438, 0.3948], ["O", 0.2414, 0.8971, 0.5126], ["O", 0.309, 0.3865, 0.9698], ["Hf", 0.5745, 0.7278, 0.3004], ["Nb", 0.8557, 0.5118, 0.8803], ["Nb", 0.0051, 0.2374, 0.3716], ["Nb", 0.856, 0.1116, 0.6615], ["O", 0.0215, 0.7535, 0.1565], ["O", 0.9415, 0.6332, 0.9792], ["O", 0.0343, 0.811, 0.7754], ["Nb", 0.0198, 0.5827, 0.1548], ["O", 0.0431, 0.2967, 0.211], ["O", 0.5278, 0.3854, 0.8182], ["O", 0.5853, 0.6773, 0.4828], ["Hf", 0.5598, 0.0729, 0.6179], ["Hf", 0.8221, 0.0577, 0.9513], ["Nb", 0.8595, 0.3103, 0.1401], ["O", 0.5249, 0.1915, 0.4902], ["O", 0.3193, 0.6331, 0.4581], ["O", 0.9636, 0.4936, 0.5048], ["Hf", 0.1286, 0.1612, 0.8208], ["O", 0.0402, 0.08, 0.3555], ["O", 0.1273, 0.4995, 0.0584], ["O", 0.4867, 0.1834, 0.0112], ["O", 0.71, 0.2788, 0.1197], ["O", 0.0386, 0.8149, 0.4118], ["Nb", 0.9615, 0.4084, 0.636], ["Nb", 0.691, 0.769, 0.5826], ["O", 0.6518, 0.9189, 0.6408], ["O", 0.7213, 0.1489, 0.5636], ["O", 0.276, 0.2792, 0.772], ["O", 0.2129, 0.9971, 0.8398], ["O", 0.4521, 0.5669, 0.6549], ["O", 0.2259, 0.1549, 0.0044], ["Hf", 0.0644, 0.9174, 0.2546], ["O", 0.5517, 0.289, 0.2819], ["Hf", 0.9929, 0.8067, 0.5998], ["Hf", 0.192, 0.3222, 0.0906], ["O", 0.3761, 0.37, 0.4744], ["O", 0.0685, 0.9591, 0.0593], ["O", 0.6339, 0.4165, 0.4861], ["O", 0.0133, 0.5111, 0.7814], ["O", 0.3757, 0.9034, 0.9943], ["O", 0.872, 0.3824, 0.9738], ["O", 0.7432, 0.0982, 0.7934], ["O", 0.9086, 0.1653, 0.0698], ["O", 0.6779, 0.0851, 0.3076], ["O", 0.2251, 0.814, 0.2873], ["Hf", 0.2402, 0.2823, 0.5791], ["Hf", 0.3402, 0.9587, 0.3628], ["Hf", 0.4961, 0.5131, 0.4669], ["O", 0.7069, 0.5575, 0.907], ["O", 0.6455, 0.6825, 0.7159], ["O", 0.9236, 0.2391, 0.5605], ["O", 0.669, 0.8023, 0.1643], ["O", 0.4406, 0.9746, 0.5376], ["O", 0.9588, 0.119, 0.8065], ["O", 0.2497, 0.612, 0.8374], ["Hf", 0.1757, 0.439, 0.8337], ["Hf", 0.01, 0.803, 0.9556], ["O", 0.1199, 0.3127, 0.4549], ["Hf", 0.288, 0.629, 0.6481], ["O", 0.8961, 0.4883, 0.1913], ["Nb", 0.1801, 0.702, 0.4022], ["O", 0.1108, 0.5834, 0.3036], ["O", 0.3013, 0.3007, 0.229], ["O", 0.0897, 0.3086, 0.698], ["O", 0.2303, 0.4644, 0.6492], ["O", 0.8695, 0.8953, 0.9449]]}, "run_times": ["r²SCAN and HSE06 on the channel in our DFT code, 2 runs (3 to 12 atoms): 8 to 30 s each on 16 vCPUs (AMD EPYC, Intel Xeon).", "melt, quench and vibrations of the glass with PET-MAD, 6 runs (96 atoms): 1,964 to 2,461 s each on 4 vCPUs (AMD EPYC).", "r²SCAN relaxation of the glass in our DFT code, 6 runs (96 atoms): 124 to 821 s each on 16 vCPUs (AMD EPYC).", "levels of the glass in our DFT code, once with HSE06 and twice with dielectric-dependent PBE0, 6 runs (96 atoms): 454 to 756 s each on 16 vCPUs (AMD EPYC, Intel Xeon).", "melt and quench of the film with PET-MAD, 16 runs (124 atoms): 992 to 2,353 s each on 4 vCPUs (AMD EPYC, Intel Xeon).", "relaxation of the sheet on the film with PET-MAD and D3, 16 runs (160 atoms): 532 to 794 s each on 4 vCPUs (AMD EPYC).", "r²SCAN+rVV10 relaxation of the stack in our DFT code, 16 runs (160 atoms): 77 to 261 s each on 16 vCPUs (AMD EPYC, Intel Xeon)."]}